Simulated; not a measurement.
{"formula": "SrPdZnSb2", "space_group": "P4/nmm", "property": "plasma frequency and Fermi velocity", "method": {"name": "r²SCAN", "program": "The DFT code and BoltzTraP2 26.3.1", "known_error": "In our tests on 28 metals, its plasma frequencies missed the measured ones by 13% in the median and were mostly too high, most of all in the magnets Fe and FeSn, at 1.7 and 2.6 times the measured."}, "caution": "Some of these results are doubtful; see the notes after them.", "values": {"plasma_frequency_eV": null, "rms_fermi_velocity_1e5_m_per_s": null, "resistivity_times_mean_free_path_1e-16_ohm_m2": null}, "structure": {"origin_choice": 2, "cell": {"a": 4.633, "c": 11.296}, "sites": [["Sr", "2c", 0.25, 0.25, 0.2577], ["Pd", "2c", 0.25, 0.25, 0.6298], ["Zn", "2a", 0.75, 0.25, 0], ["Sb", "2b", 0.75, 0.25, 0.5], ["Sb", "2c", 0.25, 0.25, 0.8664]], "relaxed_in": "r²SCAN", "starting_structure": "a calculated one from the Open Quantum Materials Database"}, "ground_state": {"method": "r²SCAN", "program": "dft", "energy_above_hull_meV_per_atom": 43, "magnetic_order": "none"}, "notes_on_the_results": {"notes": ["The sums over the Fermi surface are at 300 K, without spin–orbit coupling. The plasma frequency is Drude's, unscreened. All electrons are taken to have one mean free path λ, which isn't calculated. Correlations that make electrons heavier are left out. The figures below failed a check, so they are only a guide, and aren't given as values.", "The plasma frequency is 3.66 eV in the ab plane and 0.98 along c, with a root mean square of 3.04. The root-mean-square velocity is 6.43 × 10⁵ m/s. On their own k-mesh, these sums have 0.21 states per eV and atom at the Fermi level.", "The resistivity times λ is 28.5 × 10⁻¹⁶ Ω m² in the ab plane and 194 along c, with a harmonic mean of 39.8.", "These figures aren't quite converged: between the two densest k-meshes that were used, the lowest, the middle and the highest plasma frequency differ by 0.03, 0.18 and 0.18 eV, and their root mean square by 5%.", "These figures fail our check of the slopes at some points, where the interpolated ones are about 6% too shallow."]}, "run_times": {"this_property": ["r²SCAN single point with band energies (10 atoms, 196 k-points, bands at 40 k-points): 19 s on 4 vCPUs (AMD EPYC).", "r²SCAN single point with band energies, 19 runs (10 atoms, 196 k-points): from 13 s (bands at 92 k-points) to 80 s (bands at 1,640 k-points) on 16 vCPUs, summing to 11 min.", "BoltzTraP2, band interpolation and Boltzmann transport, 5 runs (10 atoms, 6 bands): from 5 s (225 irreducible k-points) to 22 s (1,386 irreducible k-points) on 4 vCPUs (AMD EPYC), summing to 48 s.", "BoltzTraP2, band interpolation and Boltzmann transport, 2 runs (10 atoms, 6 bands): 1.9 min (3,570 irreducible k-points) and 10 min (9,840 irreducible k-points) on 32 vCPUs.", "Together these used 9.3 vCPU-hours."]}}